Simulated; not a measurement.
{"formula": "Sr2Au2SbAs", "space_group": "P-6m2", "property": "optical response and colour of a metal", "method": {"name": "r²SCAN+rVV10", "program": "dft", "known_error": "In our tests on 21 metals, its reflectance near 633 nm missed the measured one by 4 percentage points in the median, but by 19 to 28 in copper, TiN and AuAl₂, and in an earlier test by 38 in VN."}, "notes": ["The spectrum is that of independent particles, without local fields or spin–orbit coupling. The free electrons' damping isn't calculated, but taken as 0.1 eV. The transitions between bands are smeared by 0.1 eV, and their lifetimes, which would smooth peaks and dips, are left out.", "A reflectance is a flat surface's at normal incidence, and the colour is that of its mirror reflection in daylight. They and ε are means over polarisations. The film is free-standing and has that mean ε, and the sunlight is AM1.5G. The sphere is far smaller than the wavelength, and a value for a range is a mean over photon energy.", "r²SCAN+rVV10 puts the filled d bands of Au too high, so any transitions from them begin too low, in a true metal by some tenths of an eV.", "The lowest plasmon is taken as the first energy at which ε₁ rises through zero with an ε₂ under 2, or under 5 if that zero is sharp. The strongest peak of energy loss can lie far higher. Over 8 eV ε₁ often grazes zero, so the plasmon can be many eV wide, and another zero could have counted. Its energy hasn't been tested against measurement."], "structure": {"cell": {"a": 4.594, "c": 8.553}, "sites": [["Sr", "2g", 0, 0, 0.2403], ["Au", "1c", "1/3", "2/3", 0], ["Au", "1f", "2/3", "1/3", 0.5], ["Sb", "1d", "1/3", "2/3", 0.5], ["As", "1e", "2/3", "1/3", 0]], "relaxed_in": "r²SCAN+rVV10", "starting_structure": "a calculated one from the Open Quantum Materials Database"}, "values": {"unscreened_plasma_energy_of_free_electrons_eV": 1.51, "least_unscreened_plasma_energy_over_polarisations_eV": 0.33, "polarisation_of_plasmon_and_onset": "across c", "lowest_plasmon_eV": 12.29, "interband_onset_eV": null, "reflectance_percent": {"450 nm": 46, "550 nm": 50, "633 nm": 47, "650 nm": 46}, "permittivity_at_633_nm": {"ε1": 20, "ε2": 16}, "interband_ε2": {"0.5 eV": 5.2, "0.75 eV": 8.9, "1 eV": 7.7, "1.25 eV": 6.1, "1.5 eV": 5.6, "2 eV": 17, "3 eV": 12, "5 eV": 6.0}, "colour_CIELAB": {"L*": 76, "a*": -2, "b*": 3, "C*": 4}, "sunlight_absorbed_by_an_opaque_piece_percent": 58, "daylight_through_a_10_nm_film_percent": 21, "width_of_hyperbolic_range_eV": 0.0, "absorption_of_a_small_sphere_in_water_um2_per_um3": {"400 to 700 nm": 12, "700 to 1350 nm": 2.5}, "mean_interband_ε2_from_800_to_2500_nm": 7.1}, "ground_state": {"method": "r²SCAN+rVV10", "program": "dft", "energy_above_hull_meV_per_atom": 18, "magnetic_order": "none"}, "notes_on_the_results": {"notes": ["The free electrons' plasma energy is 1.51 eV (1.8 across c and 0.3 along c). The plasmon is given for light polarised across c, where the crystal conducts best. That polarisation's ε₁ first rises through zero at 0.45 eV, but with an ε₂ of 12 that is too damped to count as a plasmon. The lowest zero that is sharp, or has little loss, is the plasmon at 12.29 eV.", "Up to 8 eV, the mean ε₂ of the transitions between bands has local peaks of 10 at 0.8 eV and 20 at 2.2 eV. For light polarised across c, the ε₂ of the transitions between bands is already over 1 at 0.3 eV, the lowest energy that is looked at, so no onset is given. A clear window, in which it stays under 1 just above the plasmon, is looked for only where the plasmon lies under 5 eV.", "At 633 nm, depending on the polarisation, it reflects 46% across c and 49% along c, a contrast of 3 points.", "The absorption of a small sphere of it in water has no strong, clear peak between 0.5 and 5 eV, but rises to 64 μm² per μm³ by 5 eV. The sphere's plasmon needs ε₁ near −3.5 and a small ε₂.", "From 4.16 eV to 7.32 eV, ε₁ is negative for one polarisation and positive for another, and that is the widest of several such stretches. But to count as hyperbolic it has to be larger in size than ε₂ in both, and no such range is 0.05 eV wide. Within that stretch it comes nearest at 5.00 eV, where ε is −2.6 + 6.4i across c and 4.9 + 5.2i along c."]}, "run_times": {"this_property": ["r²SCAN+rVV10 single point with independent-particle optics (6 atoms, 500 k-points, 99 bands, k·p interpolation between the k-points): 65 s on 4 vCPUs (AMD EPYC)."]}}